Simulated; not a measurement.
{"material": "amorphous B₈₀Si₂₀ at 2.431 g/cm³", "family": "covalent amorphous films", "design": {"base": "B", "second": "Si", "second_percent": 20, "third": null, "third_percent": 0, "fourth": null, "fourth_percent": 0, "packing": 101}, "nominal_atomic_percent": {"B": 80.0, "Si": 20.0}, "method": "One cell of this glass, which learned potentials quenched from the melt and DFT then relaxed. One cell's values scatter about the glass's. Springs hindered gas molecules from forming while it was hot, and where there is Si they also hinder any O from bonding to C or H. The density is an input. So fast a quench leaves far more dangling bonds than a real film has, and the composition may really crystallise or unmix. VASP then calculated the cells in r²SCAN+rVV10 at one k-point, without spin. A cell counts as relaxed if no force is over 0.15 eV/Å. A learned potential proposes how the ions follow a strain or a field, and directions in which it slides are pinned. That can leave one cell's modulus a fifth too high. The moduli are Voigt's averages, an upper bound. Neighbours are counted within 0.4 Å of the sum of their covalent radii but not across four-membered rings, and their means are over the atoms other than hydrogen. The mean bond length averages each kind of bond's median, and leaves out bonds to hydrogen. The formation energy is from the elements' crystals and molecules, whose runs had their own cutoff and k-meshes, with no correction. The electrons' responses are plain r²SCAN's. The spectrum is of independent electrons on a finer mesh, with the empty bands raised by HSE06's shift. The index is at 633 nm, from ε∞ in a finite field, with that spectrum's dispersion. A defect's absorption can pull a cell's index below √ε∞.", "check_against_measurements": {"summary": "Against measurements on deposited films, at their measured densities, this method's mean error, and its root-mean-square error in a change, were: Young's modulus 15% high and 31% (9 cases, and 4 with no value); index 31% high and 76% (10 cases, and 7 with no value); dielectric constant κ 4% low and 23% (13 cases, and 1 with no value). Over amorphous materials of all sorts, they were 1% high and 2% for 50 bond lengths, and 1% high and 13% for 53 coordination numbers. The index did no better than predicting no change. No formation energy or thermal conductivity was compared.", "properties": {"Young's modulus": {"bar": "missed, with an error in a change of 31%, against a bar of 22% and 143% for predicting no change", "least_change_taken_as_resolved": "37%"}, "dielectric constant κ": {"bar": "missed, with an error in a change of 23%, against a bar of 15% and 40% for predicting no change", "least_change_taken_as_resolved": "27%"}, "mean bond length": {"bar": "missed, with an error in a change of 2.7% among films, against a bar of 2% and 22% for predicting no change", "least_change_taken_as_resolved": "4%"}, "mean coordination number": {"bar": "missed, with an error in a change of 13% (15% among films), against a bar of 10% and 69% for predicting no change", "least_change_taken_as_resolved": "17%"}}, "failed": {"refractive index": "an error in a change of 76%, against a bar of 3.5% and 18% for predicting no change"}}, "atoms_in_the_cell": {"B": 80, "Si": 20}, "density_g_per_cm3": 2.431, "youngs_modulus_gpa": 255.063, "mean_coordination": 5.54, "mean_bond_length_angstrom": 1.882, "formation_energy_ev_per_atom": 0.264, "pressure_gpa": -1.557, "bulk_modulus_gpa": 148.952, "shear_modulus_gpa": 104.999, "failures": [], "structure_from_the_learned_potential": {"cubic_cell_side_angstrom": 9.914, "positions_angstrom": {"B": [[0.897, 9.72, 1.096], [9.367, 7.56, 9.556], [0.082, 5.545, 2.978], [1.697, 5.222, 0.734], [8.497, 9.369, 5.282], [9.784, 8.154, 8.059], [9.649, 7.907, 5.122], [9.318, 1.944, 2.735], [1.866, 0.798, 8.102], [0.085, 2.622, 4.234], [8.742, 6.033, 0.198], [1.52, 5.198, 8.909], [4.99, 9.065, 5.602], [4.062, 5.581, 3.224], [9.001, 3.388, 8.258], [1.56, 9.727, 2.693], [5.319, 8.316, 4.062], [9.116, 0.558, 6.458], [4.683, 7.72, 7.019], [6.046, 4.106, 9.051], [5.877, 0.719, 6.162], [6.593, 9.819, 7.708], [8.245, 2.96, 3.933], [6.721, 2.629, 9.548], [3.525, 0.312, 7.904], [8.395, 2.195, 6.984], [3.411, 8.011, 0.888], [0.844, 0.796, 9.561], [3.203, 6.438, 4.484], [9.131, 6.396, 5.67], [5.781, 5.587, 5.581], [5.318, 3.076, 0.505], [1.491, 2.243, 7.035], [4.514, 4.341, 8.191], [8.089, 7.523, 0.934], [5.764, 8.345, 8.477], [0.966, 4.277, 1.961], [3.558, 8.94, 6.684], [0.004, 9.822, 8.064], [7.954, 2.964, 2.146], [2.751, 4.733, 4.2], [0.8, 3.653, 8.338], [6.57, 2.202, 1.336], [8.575, 6.263, 2.176], [9.797, 2.427, 9.69], [5.142, 2.708, 8.588], [0.91, 0.571, 6.643], [6.452, 8.058, 6.991], [5.412, 3.933, 5.235], [4.3, 6.416, 6.021], [3.161, 4.98, 9.43], [0.32, 7.361, 6.673], [8.555, 8.267, 2.426], [9.702, 7.18, 3.536], [0.986, 2.774, 2.713], [8.15, 0.581, 7.961], [8.154, 2.019, 8.907], [1.631, 2.243, 8.952], [4.975, 6.674, 4.354], [0.745, 8.031, 0.636], [9.033, 0.577, 9.486], [3.667, 3.761, 5.335], [6.821, 9.228, 5.843], [1.125, 4.266, 3.711], [9.738, 0.216, 2.513], [4.471, 4.758, 6.538], [4.141, 0.624, 6.3], [9.285, 8.99, 3.773], [9.633, 3.103, 1.344], [5.133, 0.021, 8.895], [2.942, 5.308, 5.836], [0.172, 1.927, 5.834], [9.903, 3.343, 6.796], [2.015, 8.488, 1.642], [5.69, 5.106, 3.888], [9.673, 5.15, 1.286], [4.387, 3.957, 3.743], [9.1, 9.093, 0.788], [5.122, 1.223, 7.683], [0.571, 6.319, 0.031]], "Si": [[2.456, 1.483, 3.205], [5.639, 0.466, 0.86], [6.825, 2.508, 5.629], [6.191, 7.552, 0.378], [4.603, 2.413, 2.47], [6.756, 1.538, 3.321], [5.091, 5.499, 0.057], [2.899, 1.987, 5.558], [4.901, 8.677, 2.11], [1.793, 7.839, 3.73], [3.319, 6.123, 1.431], [1.717, 8.769, 5.946], [3.379, 3.026, 9.585], [9.445, 4.476, 5.066], [7.133, 9.163, 3.625], [3.742, 8.405, 8.791], [1.432, 5.755, 7.031], [7.351, 6.276, 6.61], [7.834, 4.978, 8.602], [7.444, 4.782, 2.955]]}}, "structure_relaxed_by_dft": {"cubic_cell_side_angstrom": 9.914, "positions_angstrom": {"B": [[0.864, 9.715, 1.105], [9.386, 7.573, 9.531], [0.175, 5.61, 2.917], [1.787, 5.168, 0.687], [8.521, 9.476, 5.218], [9.741, 8.22, 8.029], [9.686, 8.011, 5.131], [9.338, 1.985, 2.706], [1.84, 0.783, 8.152], [0.168, 2.73, 4.185], [8.754, 6.035, 0.143], [1.524, 5.206, 8.913], [5.013, 9.06, 5.603], [4.018, 5.531, 3.242], [8.968, 3.41, 8.252], [1.557, 9.716, 2.686], [5.284, 8.283, 4.033], [9.157, 0.689, 6.346], [4.699, 7.7, 7.009], [6.058, 4.114, 8.921], [5.863, 0.718, 6.152], [6.671, 9.783, 7.684], [8.254, 3.035, 3.963], [6.695, 2.632, 9.54], [3.522, 0.303, 7.924], [8.312, 2.233, 7.069], [3.395, 7.978, 0.848], [0.842, 0.787, 9.578], [3.182, 6.413, 4.498], [9.151, 6.432, 5.517], [5.746, 5.548, 5.59], [5.326, 3.167, 0.568], [1.379, 2.284, 7.195], [4.487, 4.366, 8.226], [8.119, 7.519, 0.92], [5.786, 8.239, 8.473], [0.978, 4.299, 1.892], [3.569, 8.92, 6.699], [0.081, 9.863, 8.118], [7.943, 2.983, 2.162], [2.701, 4.723, 4.217], [0.787, 3.653, 8.353], [6.534, 2.177, 1.333], [8.571, 6.269, 2.287], [9.798, 2.454, 9.701], [5.138, 2.716, 8.567], [1.047, 0.632, 6.556], [6.511, 8.025, 6.973], [5.329, 3.883, 5.268], [4.288, 6.401, 6.02], [3.199, 4.966, 9.454], [0.262, 7.389, 6.667], [8.499, 8.134, 2.471], [9.636, 7.13, 3.623], [1.01, 2.804, 2.673], [8.221, 0.62, 7.912], [8.157, 2.034, 8.944], [1.627, 2.274, 9.007], [4.949, 6.633, 4.352], [0.714, 8.023, 0.665], [9.016, 0.613, 9.491], [3.527, 3.726, 5.417], [6.846, 9.261, 5.938], [1.126, 4.285, 3.664], [9.769, 0.261, 2.521], [4.416, 4.746, 6.566], [4.12, 0.62, 6.328], [9.216, 9.031, 3.711], [9.631, 3.155, 1.329], [5.243, 9.886, 8.886], [2.888, 5.322, 5.869], [0.406, 1.982, 5.715], [9.799, 3.31, 6.778], [2.005, 8.513, 1.612], [5.616, 5.037, 3.906], [9.591, 5.14, 1.299], [4.296, 3.894, 3.795], [9.096, 9.104, 0.785], [5.116, 1.207, 7.713], [0.579, 6.314, 0.065]], "Si": [[2.483, 1.48, 3.068], [5.728, 0.364, 0.866], [6.787, 2.507, 5.653], [6.234, 7.504, 0.396], [4.636, 2.368, 2.527], [6.797, 1.521, 3.331], [5.167, 5.362, 0.209], [2.843, 1.807, 5.376], [4.868, 8.641, 2.085], [1.777, 7.796, 3.728], [3.347, 6.115, 1.41], [1.724, 8.739, 5.947], [3.403, 3.014, 9.584], [9.434, 4.487, 5.128], [7.095, 9.114, 3.683], [3.811, 8.405, 8.803], [1.479, 5.915, 7.107], [7.372, 6.284, 6.537], [7.85, 5.029, 8.539], [7.375, 4.761, 2.988]]}}, "run_times": ["melt and quenches on learned NEPs in LAMMPS, and an anneal on PET-MAD-S 1.6, 6 runs (100 atoms): 4,742 to 6,138 s each on 4 vCPUs (AMD EPYC).", "r²SCAN+rVV10 relaxation in VASP, 6 runs (100 atoms): 337 to 1,178 s each on 16 vCPUs (AMD EPYC, Intel Xeon).", "r²SCAN response to a field in VASP, 4 runs (100 atoms): 738 to 1,276 s each on 16 vCPUs (AMD EPYC, Intel Xeon).", "r²SCAN+rVV10 force constants in VASP, 3 runs (100 atoms): 513 to 812 s each on 16 vCPUs (AMD EPYC).", "r²SCAN+rVV10 elastic constants in VASP, 5 runs (100 atoms): 393 to 1,053 s each on 16 vCPUs (AMD EPYC, Intel Xeon).", "HSE06 levels in VASP, 4 runs (100 atoms): 52 to 67 s each on 16 vCPUs (AMD EPYC).", "r²SCAN optical spectrum in VASP, 4 runs (100 atoms): 163 to 267 s each on 16 vCPUs (AMD EPYC, Intel Xeon).", "r²SCAN+rVV10 force constants in VASP, with no result: 234 s on 16 vCPUs (Intel Xeon).", "r²SCAN+rVV10 elastic constants in VASP, with no result: 323 s on 16 vCPUs (Intel Xeon)."]}